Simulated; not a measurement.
{"formula": "PbWO4", "space_group": "I4_1/a", "property": "the electronic and static permittivities, Born charges and optical vibrations at Γ", "method": {"name": "the dielectric response, starting from the crystal as relaxed in PBE", "program": "our DFT code", "run_in": "PBE", "as_run": ["Our DFT code calculated the response to a field and the vibrations at Γ by perturbation theory in PBE, for the relaxed crystal."], "by_quantity": ["birefringence: PBE, of the electrons alone, at long wavelengths; in size", "refractive index: PBE, of the electrons alone, at long wavelengths"], "in_general": "Perturbation theory gives the electronic permittivity and, except in most magnets, the Born charges. Where it can't take the ground state's functional, another stands in. Harmonic vibrations give the ions' part. Against measurements, r²SCAN's electronic permittivity was typically 5% off (HSE06's 2%), at worst 31% high or 66% low, and the top frequency 3%. Across 120 crystals, r²SCAN's static permittivity was typically 4% off below 20, and 21% above. Our DFT code gives the electrons' response and force constants. A repeat uses VASP. Our own scripts take slopes where runs give only forces or Berry phases, impose symmetry and sum rules, find the modes, and apply Gonze and Lee's formulas."}, "notes": ["Our DFT code calculated the response to a field and the vibrations at Γ by perturbation theory in PBE, for the relaxed crystal."], "values": {"electronic_permittivity": 4.73, "static_permittivity": 30.6, "refractive_index": 2.174, "birefringence": 0.064, "lowest_optical_vibration_at_Γ_in_cm⁻¹": 49, "highest_vibration_at_Γ_without_the_longitudinal_shift_in_cm⁻¹": 887, "highest_vibration_at_Γ_with_the_longitudinal_shift_in_cm⁻¹": 887}, "structure": {"origin_choice": 2, "cell": {"a": 5.539, "c": 12.268}, "sites": [["Pb", "4a", 0, 0.25, 0.125], ["W", "4b", 0, 0.25, 0.625], ["O", "16f", 0.1376, 0.0168, 0.7061]], "relaxed_in": "PBE", "starting_structure": "a measured one from the Crystallography Open Database"}, "notes_on_the_results": {"notes": ["Electronic permittivity ε∞, with the ions held: 4.82 in the plane of a and b and 4.54 along c, with a mean of 4.73. Well below the gap and above the vibrations, the mean gives a refractive index of 2.174, and the birefringence is 0.064, with the lower index for a field along c.", "Born charges in e, as means over directions: Pb +3.82, W +4.60, O −2.11 (principal values −3.95, −1.50 and −0.87).", "Static permittivity, with the ions free and the cell held: 27.8 in the plane of a and b and 36.1 along c, with a mean of 30.6. Of the 25.9 that the ions add to the mean, 13.4 comes from the vibration at 66 cm⁻¹ (kinetic energy 47% Pb, 31% W and 21% O) and 9.57 from that at 49 cm⁻¹ (54% Pb, 35% W and 11% O). The polar vibrations' mean frequency, weighted by what each adds and taken over inverse squares, is 60 cm⁻¹.", "Optical vibrations at Γ, without the longitudinal shift, run from 49 to 887 cm⁻¹, and number 33. The lowest one's kinetic energy is 54% Pb, 35% W and 11% O, and the highest one's 100% O. With the field that a long polar wave brings, the polar vibrations reach 853 cm⁻¹ at most, so the highest frequency is still the 887 of one that isn't polar."]}, "run_times": {"this_calculation": ["Our DFT code, PBE DFPT Γ-point phonons, permittivity and Born charges with their ground state (12 atoms, 4×4×4 k-mesh, 4×4×4 k-mesh for the field's response in a reduced basis): 54 s on 16 vCPUs (Intel Xeon).", "Our DFT code, PBE DFPT Γ-point phonons with their ground state (12 atoms, 200 k-points): 2.9 min on 16 vCPUs (Intel Xeon).", "Together these used 60 vCPU-minutes."]}}